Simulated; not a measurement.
{"property": "capture of carriers at a defect's level", "host": "zinc-blende GaAs", "formula": "GaAs", "space_group": "F-43m", "defect": "Cu on a site of Ga next to N on a site of As", "symbol": "Cu_Ga–N_As", "level": "(-1/-2)", "series": ["Capture at the levels of Cu_Ga–N_As in zinc-blende GaAs", "Capture at the (-1/-2) level of Cu_Ga in zinc-blende GaAs, alone and with a neighbouring defect", "Capture at the (-1/-2) level of N_As in zinc-blende GaAs, alone and with a neighbouring defect"], "method": "Every value is calculated by DFT, and not measured, in our plane-wave PAW DFT code. Each is under its method's name: the screened hybrid HSE06; DD-r²SCAN, which is r²SCAN with a share of 1/ε∞ = 0.086 of unscreened exact exchange; the middle-range hybrid HISS; or plain r²SCAN, whose gap is too narrow. The cell has 216 sites, on r²SCAN's lattice, with one mean-value k-point and smooth cutoffs centred on 480 eV (HSE06 and HISS) and 510 eV (DD-r²SCAN and r²SCAN). The defect's runs and the band edges take large frozen cores for As. Each charge's start came from a search of many sites, shapes and spins in r²SCAN and HSE06, on an earlier build. HSE06 relaxed those starts. To find two states that a downhill path joins, one charge's structure is then given the other charge and relaxed. Each method relaxed both states at those spins, and followed each along the line through the minima, with closed shells kept unpolarised. Lower electronic states were searched for at both minima's structures, and not at the other points. The points take a looser SCF tolerance than the default, which moved a test's energy by under 0.2 meV. Where the carrier leaves its orbital on the defect, the difference of the two curves is extended as a straight line. Levels have Kumagai and Oba's correction (Phys. Rev. B 89, 195205), and count from that method's own band edges. The ions beyond the cell are added, as a second vibration that a point charge displaces, to the relaxation energies, Huang–Rhys factors, light, barriers and cross-sections. Cross-sections follow Alkauskas, Yan and Van de Walle (Phys. Rev. B 90, 075202), on each method's anharmonic curves. All take HSE06's electron–phonon coupling with the bands within 26 meV of the edge, uncorrected for the cell's charge, and a point charge's Sommerfeld factor at HSE06's harmonic mean mass. That analysis is by our own code. There is no spin–orbit coupling, dispersion term, vibrational entropy or narrowing of the gap by vibrations.", "lab_check": {"result": "This kind missed most of the marks that were set before it was compared with measurements. Only its levels passed. The figures are HSE06's, mostly for Si, Ge and GaN, and no gate oxide or silicon nitride was checked.", "levels": "Passed in HSE06 and DD-r²SCAN, and missed in the other two. 55 of 57 were found, and missed by 0.13 eV on average (10% of the gap), and by up to 0.67. DD-r²SCAN's missed by 0.13, HISS's by 0.18 and r²SCAN's by 0.28. Differences within a host missed by 0.14 eV, which is 90% of their mean size, though those over 0.2 eV had the right sign in 93% of pairs. The only three in oxides (Ga₂O₃ and ZnO) were all about 0.4 eV too shallow (34 to 71% of their depth). HSE06's gaps of GaN and AlN are 8% too narrow, and the other hybrids' 5 to 16% too wide. Oxides' gaps may be further off.", "relaxation_energies": "Missed. 20 were too large by 0.17 eV on average (53% of the measured mean), as an offset and not a factor, and the other hybrids' were larger still. In GaN about 0.07 eV of that comes from how the measured ones are defined. Changes within a host were good to 28%, and those over 0.1 eV had the right sign in 96% of pairs. Ten phonon energies were 37% too low, largely as they leave out the ions beyond the cell.", "light": "Missed. All 16 energies were too low, by 0.45 eV on average (17%; DD-r²SCAN's missed by 12% and HISS's by 11%) and by up to 1.3 in ZnO, though changes over 0.2 eV within a host all had the right sign. Ten widths in GaN were within 11% on average, but their order was unreliable.", "cross_sections": "Missed badly. 30 of 44 got a value. The 16 that release under three times their relaxation energy were off by a median factor of 10, and by up to 10⁵. The other 14 were off by a median factor of about 6,000, and by up to 10¹⁰ or more, nearly all too low, as were all 7 at attractive centres.", "barriers": "Missed. The cross-sections' own had a value for only 11, which missed by 0.02 eV on average, or as much as their size. Of the 16 classical barriers on the curves, 8 were under 0.1 eV, and the rest were 0.12 to 2.3 eV. So a high barrier or a small cross-section here doesn't show that the real capture is slow."}, "known_error": "A random sample, of 69 levels of 25 defects, was repeated in HSE06 in a cell about twice as large, at one k-point. In gaps over 2 eV the levels moved by 0.3% of the gap on average, the relaxation energies by 1.5% of their mean and the barriers by 5% of theirs. In narrower gaps those were 1.3%, 7% and 27%, the last mostly in a few cases. Cross-sections typically moved under twofold, but at worst by over 10⁵ (in Ge). By the later, fuller set of those repeats, about one in nine distances between the minima, and one in seven Huang–Rhys factors, moved by 10% or more. Searching 26 crossings in all coordinates changed their barriers by about 20% of their mean, and lowered 5 by over 0.1 eV. In a small cell, VASP's HSE06 repeated 172 sums of the two relaxation energies to 0.3% of their mean in the wider gaps, and to 0.5% in the narrower. In one more it ended in another electronic state, and was 55% higher. A barrier that rests on an extended curve is rough. Searching 61 defects again, with three times the random moves, found a lower state at 7 of their 183 stable charges (4%).", "definitions": "Q is the mass-weighted distance along the straight line from the higher charge's minimum (x = 0) to the lower's (x = 1). A charge's relaxation energy is its energy at the other's structure above its own minimum. Its phonon energy is from the cell's curvature along Q about that minimum, and its Huang–Rhys factor counts the phonons in its relaxation. A barrier on the curves is the least classical energy at which the two states meet, with the carrier at its band's edge. Tunnelling or a crossing off the line can make a real activation energy far lower, and a repulsive centre's field adds to it. Marcus's is (released − λ)²/4λ, for the mean relaxation energy λ, where the two are within twofold. A capture is inverted if it releases more than the final charge's relaxation energy. Light's energies are vertical ones, between the level and that band's edge. They're given where they lie in the gap and both charges keep the carrier on the defect, and don't show that it glows. A width is at half height, for a Gaussian. It takes one vibration along the line for all those in the cell, and so is narrower than they would give wherever soft and stiff ones both take part. A cross-section is for direct capture by many phonons alone, into one final structure, and is the coefficient over √(3kT/m), with the density-of-states mass. It leaves out capture through excited or hydrogen-like states, other vibrations, Auger capture and light, so a real one can be far larger. The carrier is taken to be in its band, though many oxides trap holes by themselves. A host's atom between the sites, with an empty site beside it, has sometimes just swung aside by about 1 Å, with its bonds whole. A small v is a vacancy.", "notes_with_values_in_HSE06_unless_they_name_another_method": ["Some of these results are doubtful; see the notes after them."], "band_gap_eV": {"HSE06": 1.35, "DD-r²SCAN": 1.35, "HISS": 1.72, "r²SCAN": 0.96}, "level_above_valence_band_eV": {"HSE06": 0.49, "DD-r²SCAN": 0.56, "HISS": 0.56, "r²SCAN": 0.42}, "distance_between_the_minima_u½Å": {"HSE06": 2.11, "DD-r²SCAN": 1.92, "HISS": 2.09, "r²SCAN": 1.71}, "longest_move_of_an_atom_Å": {"HSE06": 0.07, "DD-r²SCAN": 0.06, "HISS": 0.07, "r²SCAN": 0.06}, "part_of_each_relaxation_energy_from_ions_beyond_the_cell_eV": 0.01, "states": [{"charge": -1, "net_spin_μB": 1, "structure_in_HSE06": "One Cu lies 0.51 Å from a 4-fold site of Ga, with 1 N at 2.12 Å and 3 As at 2.47 to 2.51 Å. One N lies on a 4-fold site of As, with 3 Ga at 1.98 to 1.99 Å and 1 Cu at 2.12 Å. Those two atoms are 2.12 Å apart.", "relaxation_energy_eV": {"HSE06": 0.11, "DD-r²SCAN": 0.1, "HISS": 0.13, "r²SCAN": 0.08}, "phonon_energy_meV": {"HSE06": 14, "DD-r²SCAN": 14, "HISS": 15, "r²SCAN": 13}, "Huang_Rhys_factor": {"HSE06": 7.5, "DD-r²SCAN": 6.5, "HISS": 8.1, "r²SCAN": 5.0}}, {"charge": -2, "net_spin_μB": 0, "structure_in_HSE06": "One Cu lies 0.55 Å from a 4-fold site of Ga, with 1 N at 2.12 Å and 3 As at 2.47 to 2.48 Å. One N lies on a 4-fold site of As, with 3 Ga at 1.97 Å and 1 Cu at 2.12 Å. Those two atoms are 2.12 Å apart.", "relaxation_energy_eV": {"HSE06": 0.12, "DD-r²SCAN": 0.11, "HISS": 0.14, "r²SCAN": 0.09}, "phonon_energy_meV": {"HSE06": 14, "DD-r²SCAN": 15, "HISS": 15, "r²SCAN": 14}, "Huang_Rhys_factor": {"HSE06": 8.0, "DD-r²SCAN": 6.9, "HISS": 8.5, "r²SCAN": 5.4}}], "electron_capture": {"reaction": "Cu_Ga–N_As(-1) + e⁻ → Cu_Ga–N_As(-2)", "centre": "repulsive", "energy_released_eV": {"HSE06": 0.86, "DD-r²SCAN": 0.79, "HISS": 1.16, "r²SCAN": 0.54}, "barrier_on_the_curves_eV": {"HSE06": 0.97, "DD-r²SCAN": 0.9, "HISS": 1.67, "r²SCAN": 0.47}, "Marcus's_barrier_eV": {"HSE06": 1.18, "DD-r²SCAN": 1.12, "HISS": 1.95, "r²SCAN": 0.65}, "emitted_light_eV": {"HSE06": 0.74, "DD-r²SCAN": 0.68, "HISS": 1.02, "r²SCAN": 0.45}, "its_width_at_0_K_eV": {"HSE06": 0.11, "DD-r²SCAN": 0.11, "HISS": 0.12, "r²SCAN": 0.1}, "absorbed_light_that_frees_the_carrier_eV": {"HSE06": 0.97, "DD-r²SCAN": 0.89, "HISS": 1.29, "r²SCAN": 0.62}, "doubts_on_the_cross_section": "In HSE06 the capture releases over three times its relaxation energy, where one vibration gives far too little, and other routes usually take over. The coupling along the line is very weak, as it is where symmetry forbids it, so other vibrations, or a band just past the edge, may carry the capture. The coupling is that of one of several orbitals of nearly the same energy, so the carrier's own may differ.", "direct_multiphonon_cross_section_at_300_K_cm²": {"HSE06": "under 1e-24", "DD-r²SCAN": "under 1e-24", "HISS": "under 1e-24", "r²SCAN": "under 1e-24"}, "in_HSE06": {"coupling_eV_per_u½Å": 0.0, "coupling_taken_at": "Cu_Ga–N_As(-2)", "Sommerfeld_factor_at_300_K": 0.24}}, "hole_capture": {"reaction": "Cu_Ga–N_As(-2) + h⁺ → Cu_Ga–N_As(-1)", "centre": "attractive", "energy_released_eV": {"HSE06": 0.49, "DD-r²SCAN": 0.56, "HISS": 0.56, "r²SCAN": 0.42}, "barrier_rests_on_an_extended_curve_in": "HSE06, DD-r²SCAN, HISS and r²SCAN", "barrier_on_the_curves_eV": {"HSE06": 0.37, "DD-r²SCAN": 0.6, "HISS": 0.39, "r²SCAN": 0.44}, "Marcus's_barrier_eV": {"HSE06": 0.3, "DD-r²SCAN": 0.49, "HISS": 0.34, "r²SCAN": 0.34}, "emitted_light_eV": {"HSE06": 0.38, "DD-r²SCAN": 0.46, "HISS": 0.43, "r²SCAN": 0.34}, "its_width_at_0_K_eV": {"HSE06": 0.1, "DD-r²SCAN": 0.09, "HISS": 0.11, "r²SCAN": 0.08}, "absorbed_light_that_frees_the_carrier_eV": {"HSE06": 0.61, "DD-r²SCAN": 0.67, "HISS": 0.7, "r²SCAN": 0.5}, "doubts_on_the_cross_section": "In HSE06 the capture releases over three times its relaxation energy, where one vibration gives far too little, and other routes usually take over. An attractive centre often captures much faster through its hydrogen-like states.", "direct_multiphonon_cross_section_at_300_K_cm²": {"HSE06": 1.7e-17, "DD-r²SCAN": 8.1e-20, "HISS": 6e-18, "r²SCAN": 7e-18}, "its_range_among_the_hybrids_in_decades": 2.3, "in_HSE06": {"coupling_eV_per_u½Å": 0.018, "coupling_taken_at": "Cu_Ga–N_As(-1)", "Sommerfeld_factor_at_300_K": 8.7, "coefficient_at_300_K_cm³_per_s": 2.6e-10, "cross_section_cm²": {"150 K": 3.2e-19, "450 K": 1.8e-16}, "its_activation_energy_near_300_K_eV": 0.16}}, "agreement_between_methods": {"the_level_lies": {"in the gap's lower half": "HSE06, DD-r²SCAN, HISS and r²SCAN"}, "the_lower_barrier_on_the_curves_is": {"the hole's": "HSE06, DD-r²SCAN and HISS", "neither, within 0.05 eV or both too high": "r²SCAN"}, "the_electron's_capture_is": {"inverted": "HSE06, DD-r²SCAN, HISS and r²SCAN"}, "the_hole's_capture_is": {"inverted": "HSE06, DD-r²SCAN, HISS and r²SCAN"}, "range_of_λ_among_the_hybrids_as_percent_of_its_mean": 25}, "atoms_in_HSE06": {"orbital_that_takes_the_carrier": "By Löwdin's projections at x = 0.5 and one k-point, which can make like atoms differ, it has 19% on Cu1 (mostly d), 19% on As1 (mostly p) and 19% on As2 (mostly p), and 14% on the half of the atoms that is furthest from the defect.", "bonds_and_near_distances_that_change_most_Å_from_-1_to_-2": ["As1–Ga4 2.468 → 2.418", "Ga5–As2 2.468 → 2.418", "As3–Cu1 2.506 → 2.473", "As4–Ga6 2.465 → 2.445", "As5–Ga7 2.465 → 2.445", "Ga4–As4 2.484 → 2.466"], "columns": "atom | place at x = 0, in Å from the defect's middle | move to x = 1, in Å | moments at x = 0 and 1, in μB | Bader charges likewise", "nearest_atoms": ["Cu1 | -0.60 -0.63 -0.60 | 0.00 0.06 0.00 | 0.25 0.00 | 0.41 0.33", "N1 | 0.60 0.63 0.60 | 0.02 0.03 0.02 | 0.01 0.00 | -1.54 -1.54", "Ga1 | 1.70 -0.61 1.70 | -0.01 -0.01 -0.01 | 0.00 0.00 | 1.07 1.08", "Ga2 | -0.64 1.73 1.69 | -0.01 -0.02 0.00 | 0.00 0.00 | 1.07 1.08", "Ga3 | 1.69 1.74 -0.64 | 0.00 -0.02 -0.01 | 0.00 0.00 | 1.07 1.08", "As1 | 0.40 -2.23 -2.19 | 0.01 0.07 -0.01 | 0.17 0.00 | -0.68 -0.72", "As2 | -2.19 -2.23 0.40 | -0.01 0.07 0.01 | 0.17 0.00 | -0.68 -0.72", "As3 | -2.20 0.44 -2.21 | 0.01 0.00 0.01 | 0.01 0.00 | -0.75 -0.71", "Ga4 | 1.85 -0.89 -3.67 | 0.03 -0.06 -0.03 | 0.03 0.00 | 0.79 0.79", "Ga5 | -3.67 -0.89 1.85 | -0.03 -0.06 0.03 | 0.03 0.00 | 0.79 0.79", "As4 | 3.30 -2.29 -5.13 | 0.04 -0.01 -0.04 | 0.03 0.00 | -0.81 -0.82", "As5 | -5.13 -2.29 3.30 | -0.04 -0.01 0.04 | 0.03 0.00 | -0.81 -0.82", "Ga6 | 4.73 -0.88 -6.56 | 0.02 -0.01 -0.02 | 0.01 0.00 | 0.81 0.81", "Ga7 | -6.56 -0.88 4.73 | -0.02 -0.01 0.02 | 0.01 0.00 | 0.81 0.81"]}, "curves_in_HSE06": {"columns": "x | Q in u½Å | the cell's energy in eV above its own minimum, of Cu_Ga–N_As(-1) | of Cu_Ga–N_As(-2). Brackets mark a point that the curve leaves out, as one charge's electrons are changing their state there or before it, and a dash one that wasn't obtained.", "points": ["-5.11 | -10.78 | 2.586 | 3.830", "-3.72 | -7.84 | 1.393 | 2.337", "-2.43 | -5.12 | 0.599 | 1.254", "-1.19 | -2.50 | 0.143 | 0.515", "0.00 | 0.00 | 0.000 | 0.108", "0.25 | 0.53 | 0.006 | 0.061", "0.50 | 1.05 | 0.025 | 0.027", "0.75 | 1.58 | 0.055 | 0.007", "1.00 | 2.11 | 0.097 | 0.000", "2.14 | 4.51 | (0.394) | 0.139", "3.37 | 7.10 | – | 0.595", "4.65 | 9.80 | – | 1.390", "6.04 | 12.73 | – | 2.585"]}, "host_crystal": {"primitive_cell_Å": ["2.8340 -2.8341 0.0000", "-2.8340 0.0000 -2.8340", "2.8340 2.8341 0.0000"], "supercell_matrix": [[3, 6, 3], [3, 0, 3], [3, 0, -3]], "nearest_image_Å": 17, "means_over_directions_in_r²SCAN": {"optical_permittivity": 11.67, "static_permittivity": 13.6, "mean_longitudinal_optical_phonon_meV": 36}, "masses_of_one_band_and_valley_in_HSE06": {"electron": {"density_of_states": 0.061, "harmonic_mean": 0.061}, "hole": {"density_of_states": 0.58, "harmonic_mean": 0.13}}}, "notes_on_the_results": {"notes_with_values_in_HSE06_unless_they_name_another_method": ["In this host bonds that should be equal can come out slightly unequal. "]}, "run_times": ["HSE06 relaxation and search for lower electronic states in our DFT code, 3 runs (216 atoms): 51 to 102 s each on one H100.", "HSE06 in our DFT code: both charges' relaxations, the points of both curves, and the searches for lower electronic states (216 atoms): 561 s on one H100.", "HSE06 relaxation of the perfect supercell, and band edges in the primitive cell, in our DFT code (216 atoms): 14 s on one H200.", "HSE06 electron–phonon couplings with the band edges in our DFT code (216 atoms): 517 s on one H100.", "DD-r²SCAN in our DFT code: both charges' relaxations, the points of both curves, and the searches for lower electronic states (216 atoms): 572 s on one H100.", "DD-r²SCAN relaxation of the perfect supercell, and band edges in the primitive cell, in our DFT code (216 atoms): 17 s on one H100.", "HISS in our DFT code: both charges' relaxations, the points of both curves, and the searches for lower electronic states (216 atoms): 629 s on one H100.", "HISS relaxation of the perfect supercell, and band edges in the primitive cell, in our DFT code (216 atoms): 37 s on one H100.", "r²SCAN in our DFT code: both charges' relaxations, the points of both curves, and the searches for lower electronic states (216 atoms): 2,694 s on 32 vCPUs (Intel Xeon 6975P-C).", "r²SCAN relaxation of the perfect supercell, and band edges in the primitive cell, in our DFT code (216 atoms): 69 s on 32 vCPUs (AMD EPYC 9755)."]}